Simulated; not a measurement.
{"fragment": "H2O", "formula": "H2O", "face": "Mo₅Si₃(110)", "about": "Part of a network of reactions for the thermal atomic layer deposition of Mo5Si3 on itself. The slab was cut from the crystal at rev-vdW-DF2's lattice (a = 9.661, c = 4.905 Å), and is 6.8 Å thick, with its lowest 39% of atoms held and Si outermost. In rev-vdW-DF2 it had the lowest surface energy of 18 endings of 3 low-index faces that aren't polar, each in its smallest cell, at chemical potentials midway between those of the film's equilibria with its two neighbouring solids. In rev-vdW-DF2's tests of this slab with Cl, CO and an adatom, a finer k-mesh than the energies' moved an energy of adsorption by up to 0.01 eV (0.7%), a wider cell (where the site was the same) by 0.010 eV (0.5%), and more held layers by 0.11 eV (5.8%), where the percentages are of those energies' mean size.", "method": "Plane-wave PAW DFT. rev-vdW-DF2 made the structures and vibrations, from starts that learned potentials proposed, and r²SCAN+rVV10, optB88-vdW and RPBE are single points on those structures. optB88-vdW is close kin to rev-vdW-DF2, so their agreement shows little, and RPBE has no dispersion, so it binds large fragments too weakly. A star marks what is adsorbed. Each fragment is alone in its cell on a clean face, where a film that grows is crowded and rough. Energies are electronic, with no zero-point energy unless they say so. The slab is Mo30Si24, with its lowest 21 atoms held, in a cell of 1.01 nm² by 22.5 Å, with a dipole correction. Its k-mesh is 2×2 shifted for structures and 3×3 for energies, which are extrapolated from a Gaussian smearing of 0.2 eV. Each energy had a search for lower electronic states. rev-vdW-DF2's also tested for a magnet, and the other methods have spin only where it found one. Free molecules and solids were relaxed in rev-vdW-DF2 too, in cells and meshes of their own, and each method has one cutoff for them and the slab. Atoms count as bonded within 1.22 times the sum of their covalent radii plus 0.1 Å, and hollows of different stacking aren't told apart. Wavenumbers are with the slab held still, so by the reduced mass the stretch of a bond to one of its atoms is too low, by up to about half where that atom is much the lighter.", "search": "The learned potential PET-MAD relaxed 32 starts, which were made by docking it at random sites. It then tried 16 changes to the lowest. Another learned potential relaxed 96 more starts. DFT relaxed 5 of the proposed structures.", "known_errors": ["Against 9 binding energies of H, O and small molecules on Ru, Rh and Ir, derived from measurements, the mean absolute error was 0.33 eV (29% of the mean size) in rev-vdW-DF2, 0.49 (43%) in r²SCAN+rVV10, 0.33 (29%) in optB88-vdW and 0.29 (25%) in RPBE. In rev-vdW-DF2, all of them were too strong. RPBE's error is mostly that of NH₃ and two alkanes, which it binds too weakly or not at all. In rev-vdW-DF2, 7 differences between them of over 0.2 eV (0.61 on average) were 25% off, and 100% had the right sign. So rev-vdW-DF2 missed our pass mark (0.2 eV and 25%, with differences under 50% off and 85% right in sign). Trends between faces are barely tested. No measured case had a halogen, a precursor or a large ligand, or was on Mo or a compound.", "A random 75 early fragments were searched again, about three times as hard and from another seed. In rev-vdW-DF2 that found a state over 0.1 eV lower (3% of a mean formation energy) in 6 of them, by at most 0.8 eV. The larger ones among them had had about 50 to 65 starts on PET-MAD, where later ones have 112."], "adsorption_energy_eV": {"reaction": "H2O(g) → H2O*", "rev-vdW-DF2": -0.46, "r²SCAN+rVV10": -0.55, "optB88-vdW": -0.47, "RPBE": -0.05, "range": "0.50 eV, 131% of their mean size (0.09 eV without RPBE)", "signs": "agree"}, "desorption": {"about": "Whole, by detailed balance with an ideal gas, assuming that every collision sticks with no barrier, on 15 sites a nm². It may react sooner. The adsorbate's atoms vibrate harmonically on a rigid slab, with imaginary modes and those under 50 cm⁻¹ raised to that, which understates the entropy of what is loosely bound.", "°C": [200, 300, 400], "rev-vdW-DF2_zero_point_change_on_adsorbing_eV": 0.07, "free_energy_of_adsorption_at_10_Pa_eV": {"rev-vdW-DF2": [0.64, 0.85, 1.07], "r²SCAN+rVV10": [0.55, 0.76, 0.97], "optB88-vdW": [0.63, 0.85, 1.06]}, "log10_rate_constant_per_s": {"rev-vdW-DF2": [11.1, 11.7, 12.2], "r²SCAN+rVV10": [10.1, 10.9, 11.5], "optB88-vdW": [11.0, 11.7, 12.1], "range": [1.0, 0.8, 0.7]}, "unbound_at_this_structure_or_too_weakly_bound_for_a_rate_in": ["RPBE"]}, "in_rev-vdW-DF2": {"bonded": "O to 1 Mo", "bonds_to_the_slab_Å": {"O1–Mo(s)": [2.35]}, "own_bonds_Å": {"O1–H2": 0.98, "O1–H3": 0.98}, "bader_charge_e": -0.02, "bader_charges_e": {"O1": -1.14, "H2": 0.56, "H3": 0.56}, "work_function_eV": {"clean": 4.92, "with_it": 4.49}, "d_band_centre_of_the_bonded_atoms_when_clean_eV": -0.32, "largest_move_of_a_slab_atom_Å": 0.13, "wavenumbers_cm-1": "95 130 158 240 467 549 1524 3475 3575", "poses_and_their_eV_above_it_on_the_structures_mesh": [["O to 1 Mo", 0.0], ["O to 2 Mo", 0.06], ["no bond to the slab", 0.29]], "structure_Å": "O1 0.00 0.00 1.40; H2 0.14 0.85 1.88; H3 -0.94 -0.25 1.53; Mo(s) 0.33 0.41 -0.89"}, "run_times": ["a search for a fragment's poses with the learned potential PET-MAD (57 atoms): 101 s on 16 vCPUs (Intel Xeon).", "relaxations with a learned potential, and not DFT (57 atoms): 12 s on one shared H100.", "rev-vdW-DF2 relaxation of a slab, 6 runs (54 to 57 atoms): 20 to 178 s each on 16 vCPUs (AMD EPYC, Intel Xeon).", "rev-vdW-DF2 single point on a slab, with a search for lower electronic states, 4 runs (54 to 57 atoms): 14 to 239 s each on 16 vCPUs (AMD EPYC, Intel Xeon).", "r²SCAN+rVV10 single point on a slab, with a search for lower electronic states, 2 runs (54 to 57 atoms): 105 to 137 s each on 16 vCPUs (Intel Xeon).", "optB88-vdW single point on a slab, with a search for lower electronic states, 2 runs (54 to 57 atoms): 19 to 60 s each on 16 vCPUs (AMD EPYC, Intel Xeon).", "RPBE single point on a slab, with a search for lower electronic states, 2 runs (54 to 57 atoms): 16 to 48 s each on 16 vCPUs (AMD EPYC, Intel Xeon).", "rev-vdW-DF2 force constants of an adsorbate by finite differences in the DFT code (57 atoms): 132 s on 16 vCPUs (AMD EPYC)."]}